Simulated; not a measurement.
{"formula": "Ni0.75Cu0.25O", "space_group": "Fm-3m", "property": "random alloy", "of": {"alloy": "Ni1-xCuxO", "x": 0.25}, "method": {"name": "r²SCAN+U (U = 2.4 eV on Ni) on a special quasirandom cell of 64 atoms, at 0 K and without the entropy of mixing; the gap is HSE06's without spin–orbit coupling, from that cell's highest filled level to its lowest empty one", "program": "The DFT code, and icet 4.0 for the arrangement", "known_error": "In our tests on 44 magnetic insulators of 3d metals, HSE06 missed the measured gap, mostly an edge of absorption, by 0.7 eV on average, and was usually too wide."}, "notes": ["The gap is that of one small arrangement, whose outermost levels may lie on a few atoms, so it can differ in a larger cell.", "The cell's spins were started in the antiferromagnetic order that was found for NiO. No other start was tried, so a lower state may exist, and a real alloy's spins may be disordered. The mixing energy is taken from each end member's own lowest state, which for CuO is antiferromagnetic.", "HSE06 can hold up the moments of an open d shell, and open a false gap in a compound that is really a metal, or make a real gap far too wide.", "r²SCAN+U can choose the wrong magnetic order for an end member, or give one to a crystal that really has none.", "The distances are means over each shared site's 6 nearest atoms.", "The formation energy is relative to fcc Cu, Ni's fitted energy and O₂'s fitted energy.", "r²SCAN binds monovalent Cu in oxides too weakly against divalent Cu and the metal, by about 0.1 eV for each Cu atom in our test against measurement. So it makes Cu₂O unstable against CuO and Cu, though the real one is stable."], "caution": "Some of these results are doubtful; see the notes after them.", "structure": {"cell": {"a": 4.198}, "sites": [[{"Ni": 0.75, "Cu": 0.25}, "4a", 0, 0, 0], ["O", "4b", 0.5, 0.5, 0.5]], "relaxed_in": "r²SCAN+U", "starting_structure": "one between the relaxed NiO and CuO, both begun in the structure of NiO, which is a measured one from the Crystallography Open Database"}, "values": {"band_gap_eV": 2.45, "mixing_energy_meV_per_atom": 11.1, "interaction_parameter_eV_per_shared_site": 0.118, "formation_energy_eV_per_atom": -1.081, "net_spin_moment_μB_per_atom": 0.0, "mean_sizes_of_spin_moments_in_atomic_spheres_μB": {"Cu": 0.6, "Ni": 1.65}, "density_g_per_cm3": 6.82, "volume_Å3_per_atom": 9.24, "volume_above_vegards_law_percent": 0.6, "mean_nearest_neighbour_distances_Å": {"Ni–O": 2.1, "Cu–O": 2.12}}, "ground_state": {"method": "r²SCAN+U", "program": "dft", "energy_above_hull_meV_per_atom": 55}, "notes_on_the_results": {"notes": ["By a learned potential, CuO would distort in this structure and gain 177 meV per atom. Its energy and volume leave that out, while the alloy's cell was free to distort, so the mixing energy may be too low, and the departure from Vegard's law may be the distortion's.", "Among measured and predicted phases the hull is of NiO (Fm-3m) and CuO (C2/c), and lies 44 meV per atom below the end members in this structure, from which the mixing energy is taken.", "The search for the arrangement kept half of the Cu atoms on the sites of each direction of spin, as a random alloy has them on average.", "The structure is the supercell's average, in NiO's symmetry, and the atoms lie up to 0.22 Å from its sites. A learned potential took the relaxation's first steps, and DFT finished it.", "Another structure of this formula, one from the Materials Project in space group Cmmm, lies 7 meV per atom below the crystal. That structure has a formation energy of −1.088 eV per atom and 9.4 Å³ per atom, and is listed with 8 atoms in its primitive cell. On its own mesh of k-points, that structure's gap is 0.5 eV in r²SCAN+U (a full calculation may find another magnetic order, and a gap that differs by about 1 eV)."]}, "run_times": {"this_property": ["r²SCAN+U single point, 10 runs: from 2 s (2 atoms, 8×8×8 k-mesh, light settings) to 7 s (4 atoms, 1,323 k-points, spin-polarised) on 4 vCPUs (Intel Xeon), summing to 35 s.", "r²SCAN+U single point (64 atoms, 180 k-points, spin-polarised): 11 min on 16 vCPUs (Intel Xeon).", "r²SCAN+U relaxation, 2 runs (spin-polarised, 5 steps): 7 s (4 atoms, 256 k-points) and 10 s (2 atoms, 8×8×8 k-mesh) on 4 vCPUs (Intel Xeon).", "r²SCAN+U relaxation (64 atoms, 100 k-points, spin-polarised, 7 steps): 16 min on 32 vCPUs (Intel Xeon).", "r²SCAN+U single point with band energies, 2 runs (4 atoms, 1,323 k-points, spin-polarised): 10 s (bands at 35 k-points) and 11 s (bands at 156 k-points) on 4 vCPUs (Intel Xeon).", "r²SCAN+U single point with band energies, 3 runs (64 atoms, 180 k-points, spin-polarised): from 18 min (bands at 93 k-points) to 26 min (bands at 78 k-points) on 16 vCPUs (Intel Xeon), summing to 63 min.", "The learned potential PET-MAD, first guess at the structure, which DFT may not use (2 atoms): 8 s on 4 vCPUs (AMD EPYC).", "r²SCAN single point, 10 runs: from 3 s (2 atoms, 11×11×11 k-mesh, light settings) to 11 s (8 atoms, 432 k-points, spin-polarised, light settings) on 4 vCPUs (Intel Xeon), summing to 74 s.", "r²SCAN single point (8 atoms, 3,456 k-points, spin-polarised): 17 s on 16 vCPUs (Intel Xeon).", "r²SCAN relaxation, 3 runs (2 atoms, spin-polarised): from 12 s (22×22×22 k-mesh, 4 steps) to 17 s (17×17×17 k-mesh, 5 steps) on 4 vCPUs (Intel Xeon), summing to 43 s.", "r²SCAN relaxation, 2 runs (spin-polarised): 9 s (8 atoms, 486 k-points, 7 steps) and 19 s (4 atoms, 5,324 k-points, 6 steps) on 16 vCPUs (Intel Xeon).", "r²SCAN single point with band energies (8 atoms, 3,456 k-points, bands at 270 k-points, spin-polarised): 19 s on 16 vCPUs (Intel Xeon).", "The learned potential PET-OMat, relaxations of the shaken end members, with the choice of their supercell (64 atoms): 1.9 min on 4 vCPUs (AMD EPYC).", "icet and the learned potential PET-OMat, search for a special quasirandom structure, and its relaxation to start DFT from, 2 runs (64 atoms): 43 to 44 s each on 4 vCPUs (AMD EPYC).", "HSE06 single point with band energies (64 atoms, 8 k-points, bands at 3 k-points, spin-polarised): 3.5 min on 32 vCPUs (Intel Xeon).", "Together these used 31 vCPU-hours.", "Its runs, timed or not, include those on its pure end members."]}}